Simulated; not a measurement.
{"formula": "IO2F", "space_group": "P2_12_12_1", "property": "effective masses", "method": {"name": "r²SCAN+rVV10 without spin–orbit coupling or phonons, as the bare bands' conductivity masses, averaged over each edge's carriers at 300 K", "program": "The DFT code and BoltzTraP2 26.3.1", "known_error": "In our tests against HSE06 with spin–orbit coupling, r²SCAN's mean masses were 8% off for the electrons of 12 semiconductors and 13% off for the holes of nine, which were mostly too light."}, "notes": ["A carrier's mass is the harmonic mean over directions.", "The distance to the next band is the least at one k-point, among the states within 0.1 eV of the edge.", "Spin–orbit coupling on its heavy atoms can change the masses markedly.", "Coordinates of k are in the reciprocal axes of the conventional cell.", "The remaining notes are on the crystal's structure and ground state.", "The gap of a halide in r²SCAN+rVV10 is typically 25 to 35% too narrow, by our tests.", "With spin–orbit coupling a gap in r²SCAN+rVV10 is usually too narrow, so it needn't be nearer the real one than the gap without."], "structure": {"cell": {"a": 5.341, "b": 5.613, "c": 7.572}, "sites": [["I", "4a", 0.2092, 0.1071, 0.1677], ["O", "4a", 0.0696, 0.4479, 0.2567], ["O", "4a", 0.1031, 0.1682, 0.9488], ["F", "4a", 0.1313, 0.1793, 0.5808]], "relaxed_in": "r²SCAN+rVV10", "starting_structure": "a measured one from the Crystallography Open Database"}, "values": {"electron_mass_mₑ": 1.3, "electron_masses_by_direction_mₑ": {"along c": 1.0, "along b": 1.1, "along a": 2.3}, "electron_density_of_states_mass_mₑ": 1.7, "effective_density_of_conduction_states_at_300_K_per_cm3": 5.8e+19, "conduction_bottom_at": "Γ", "distance_to_the_next_conduction_band_eV": 0.0, "hole_mass_mₑ": 2.3, "hole_masses_by_direction_mₑ": {"along b": 1.6, "along c": 2.7, "along a": 3.3}, "hole_density_of_states_mass_mₑ": 3.6, "effective_density_of_valence_states_at_300_K_per_cm3": 1.7e+20, "valence_top_at": "near k = (0, 0, 0.42)", "distance_to_the_next_valence_band_eV": 0.0}, "ground_state": {"method": "r²SCAN+rVV10", "program": "dft", "energy_above_hull_meV_per_atom": 0, "magnetic_order": "none"}, "notes_on_the_results": {"notes": ["The remaining notes are on the crystal's structure and ground state.", "An estimate puts this formula's other structure higher. It rests on a stored DFT result in the DFT code's r²SCAN, shifted by a fit to the scale of the DFT code's r²SCAN+rVV10. Only the shift depends on a structure that a learned potential relaxed."]}, "run_times": {"this_property": ["r²SCAN+rVV10 single point with band energies, 5 runs (16 atoms, 36 k-points): from 10 s (bands at 54 k-points) to 33 s (bands at 320 k-points) on 16 vCPUs (AMD EPYC), summing to 1.8 min.", "r²SCAN+rVV10 single point with band energies, 2 runs (16 atoms, 36 k-points): 20 s (bands at 2 k-points) and 29 s (bands at 34 k-points) on 4 vCPUs (AMD EPYC).", "BoltzTraP2, band interpolation and Boltzmann transport (16 atoms, 8 bands, 508 irreducible k-points): 15 s on 4 vCPUs (Intel Xeon).", "Together these used 32 vCPU-minutes."]}}